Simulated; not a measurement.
{"formula": "Y2Sc3Se6", "space_group": "C2/m", "property": "optical response and colour of a metal", "method": {"name": "r²SCAN", "program": "dft", "known_error": "In our tests on 21 metals, its reflectance near 633 nm missed the measured one by 4 percentage points in the median, but by 19 to 28 in copper, TiN and AuAl₂, and in an earlier test by 38 in VN."}, "notes": ["The spectrum is that of independent particles, without local fields or spin–orbit coupling. The free electrons' damping isn't calculated, but taken as 0.1 eV. The transitions between bands are smeared by 0.1 eV, and their lifetimes, which would smooth peaks and dips, are left out.", "A reflectance is a flat surface's at normal incidence, and the colour is that of its mirror reflection in daylight. They and ε are means over polarisations. The film is free-standing and has that mean ε, and the sunlight is AM1.5G. The sphere is far smaller than the wavelength, and a value for a range is a mean over photon energy. The dip is the lowest clear local minimum from 390 to 750 nm, and its place is only rough.", "The lowest plasmon is taken as the first energy at which ε₁ rises through zero with an ε₂ under 2, or under 5 if that zero is sharp. The strongest peak of energy loss can lie far higher. Over 8 eV ε₁ often grazes zero, so the plasmon can be many eV wide, and another zero could have counted. Its energy hasn't been tested against measurement."], "structure": {"cell": {"a": 6.789, "b": 11.726, "c": 6.877, "beta": 109.24}, "sites": [["Y", "4g", 0, 0.1653, 0], ["Sc", "2c", 0, 0, 0.5], ["Sc", "4h", 0, 0.3349, 0.5], ["Se", "4i", 0.2594, 0, 0.2595], ["Se", "8j", 0.2484, 0.1643, 0.7379]], "relaxed_in": "r²SCAN", "starting_structure": "a calculated one from the Alexandria database"}, "values": {"unscreened_plasma_energy_of_free_electrons_eV": 3.94, "least_unscreened_plasma_energy_over_polarisations_eV": 3.59, "polarisation_of_plasmon_and_onset": "in the direction in which the crystal conducts best", "lowest_plasmon_eV": 17.75, "interband_onset_eV": null, "reflectance_percent": {"450 nm": 20, "550 nm": 10, "633 nm": 9, "650 nm": 11}, "permittivity_at_633_nm": {"ε1": 1.2, "ε2": 1.7}, "dip_in_reflectance": {"wavelength_nm": 600, "reflectance_percent": 8}, "interband_ε2": {"0.5 eV": 9.2, "0.75 eV": 18, "1 eV": 6.4, "1.25 eV": 3.0, "1.5 eV": 2.3, "2 eV": 1.4, "3 eV": 2.8, "5 eV": 8.5}, "colour_CIELAB": {"L*": 38, "a*": 5, "b*": -21, "C*": 22}, "sunlight_absorbed_by_an_opaque_piece_percent": 59, "daylight_through_a_10_nm_film_percent": 85, "width_of_hyperbolic_range_eV": 0.0, "absorption_of_a_small_sphere_in_water_um2_per_um3": {"400 to 700 nm": 9.1, "700 to 1350 nm": 27}, "mean_interband_ε2_from_800_to_2500_nm": 8.6}, "ground_state": {"method": "r²SCAN", "program": "dft", "energy_above_hull_meV_per_atom": 4, "magnetic_order": "none"}, "notes_on_the_results": {"notes": ["The free electrons' plasma energy is 3.94 eV (4.3 at 49° from c, 3.9 along b and 3.6 at 29° from a). The plasmon is given for light polarised in the direction in which the crystal conducts best. That polarisation's ε₁ first rises through zero at 1.83 eV, but with an ε₂ of 2.1 that is too damped to count as a plasmon. With such a loss a zero counts only if its width is under a fifth of its energy, and this one's width is 0.57 eV. The lowest zero that is sharp, or has little loss, is the plasmon at 17.75 eV.", "Up to 8 eV, the mean ε₂ of the transitions between bands has local peaks of 22 at 0.7 eV and 8.7 at 4.9 eV. For light polarised in the direction in which the crystal conducts best, the ε₂ of the transitions between bands is already over 1 at 0.3 eV, the lowest energy that is looked at, so no onset is given. A clear window, in which it stays under 1 just above the plasmon, is looked for only where the plasmon lies under 5 eV.", "At 633 nm, depending on the polarisation, the reflectance runs from 8 to 10%, a contrast of 2 points.", "Between 0.5 and 5 eV, a small sphere of it in water absorbs with its most prominent peak at 1.48 eV, where its cross-section for each volume is 55 μm² per μm³ and ε is −3.3 + 2.6i for the polarisation that absorbs most. The sphere's plasmon needs ε₁ near −3.5 and a small ε₂.", "From 7.84 eV to 8 eV, the highest that is looked at, ε₁ is negative for one polarisation and positive for another, and that is the widest of several such stretches. But to count as hyperbolic it has to be larger in size than ε₂ in both, and no such range is 0.05 eV wide. Within that stretch it comes nearest at 7.97 eV, where ε is −0.30 + 5.8i nearly perpendicular to the bc plane and 0.33 + 6.2i at 5° from c."]}, "run_times": {"this_property": ["r²SCAN single point with independent-particle optics (11 atoms, 252 k-points, 126-point k-mesh for the optics, 175 bands, k·p interpolation between the k-points): 73 s on 16 vCPUs (AMD EPYC)."]}}